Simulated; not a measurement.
{"formula": "Gd5AgS8", "space_group": "I-4", "property": "band gap", "method": {"name": "HSE06, without phonons or spin–orbit coupling", "program": "dft", "known_error": "In our tests on 80 compounds of Cu or Ag, HSE06 missed the measured gap by 0.35 eV on average, and was usually too narrow."}, "notes": ["The least direct gap is taken within one spin.", "HSE06 with spin–orbit coupling isn't set up here for magnets.", "Coordinates of k are in the reciprocal axes of the conventional cell.", "The remaining notes are on the crystal's structure and ground state.", "r²SCAN can choose the wrong magnetic order, or give one to a crystal that really has none."], "caution": "The crystal's structure or ground state is in some doubt; see the notes after the results.", "structure": {"cell": {"a": 8.392, "c": 8.44}, "sites": [["Ag", "2a", 0, 0, 0], ["Gd", "2c", 0, 0.5, 0.25], ["Gd", "8g", 0.1345, 0.2521, 0.632], ["S", "8g", 0.0679, 0.3197, 0.949], ["S", "8g", 0.0739, 0.1862, 0.3184]], "relaxed_in": "r²SCAN", "starting_structure": "a calculated one from the Materials Project"}, "values": {"band_gap_eV": 2.37, "gap_type": "indirect", "valence_top_at": "zone-boundary point k = (0.5, 0.5, 0)", "conduction_bottom_at": "Γ", "least_direct_gap_eV": 2.74, "least_direct_gap_at": "Γ", "band_gap_with_spin_orbit_eV": null}, "ground_state": {"method": "r²SCAN", "program": "dft", "energy_above_hull_meV_per_atom": 27, "band_gap_eV": 1.69, "magnetic_order": "ferrimagnetic", "kind_of_order_is_decided_in_this_method": false}, "notes_on_the_results": {"notes": ["Both edges belong to the majority spin.", "The remaining notes are on the crystal's structure and ground state.", "The magnetic order is undecided, since most of the net moment is that of Gd spins, alone or in chains or layers, on which the other spins' couplings largely cancel, and no order was obtained that differs only in that these alternate."]}, "run_times": {"this_property": ["HSE06 single point with band energies (14 atoms, 3×3×3 k-mesh, bands at 5 k-points, spin-polarised): 56 s on 16 vCPUs (AMD EPYC)."]}}